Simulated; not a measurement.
{"formula": "C12H18IN", "space_group": "P2_1", "property": "electric field gradients and quadrupole couplings", "method": {"name": "r²SCAN+rVV10", "program": "dft", "known_error": "In our tests on 74 crystals, 83 quadrupole couplings of various elements lay typically 10% from the measured ones, and within 25% four times in five, though small ones can be far off."}, "notes": ["The gradients are for atoms at rest. Vzz is the tensor's principal value of largest size. A coupling is the size of eQVzz/h, for the isotope's tabulated quadrupole moment Q (Stone, IAEA, INDC(NDS)-0833, 2021). A site's number counts its element's sites in the structure's order.", "Spin–orbit coupling is left out, which can move the gradients at and beside I. In our tests it moved some heavy elements' by next to nothing, and Bi's in Bi₂Se₃ by over half.", "Our tests had no ²H, and no ¹⁴N in a molecule. Where water or a CH₃, NH₃ or NH₄ group turns, a measured coupling is an average, and can be far smaller.", "The remaining notes are on the crystal's structure and ground state.", "In a crystal of molecules, the gap in r²SCAN+rVV10 was typically 35 to 45% narrower than by G₀W₀ in our tests.", "With spin–orbit coupling a gap in r²SCAN+rVV10 is usually too narrow, so it needn't be nearer the real one than the gap without."], "caution": "Some of these results are doubtful; see the notes after them.", "structure": {"cell": {"a": 8.496, "b": 7.506, "c": 9.664, "beta": 97.22}, "sites": [["C", "2a", 0.0283, 0, 0.1341], ["C", "2a", 0.1318, 0.0119, 0.378], ["C", "2a", 0.2811, 0.1597, 0.2088], ["C", "2a", 0.2879, 0.7709, 0.0782], ["C", "2a", 0.2867, 0.8384, 0.2268], ["C", "2a", 0.2957, 0.6137, 0.6057], ["C", "2a", 0.2948, 0.4295, 0.5903], ["C", "2a", 0.3996, 0.6128, 0.0736], ["C", "2a", 0.4263, 0.3282, 0.643], ["C", "2a", 0.4284, 0.7016, 0.6727], ["C", "2a", 0.4403, 0.1007, 0.2769], ["C", "2a", 0.4419, 0.9156, 0.2905], ["H", "2a", 0.0381, 0.6188, 0.8435], ["H", "2a", 0.0378, 0.3798, 0.8466], ["H", "2a", 0.056, 1.0035, 0.0271], ["H", "2a", 0.0596, 0.8956, 0.3934], ["H", "2a", 0.0646, 0.1341, 0.386], ["H", "2a", 0.1676, 0.7294, 0.0384], ["H", "2a", 0.1922, 0.6906, 0.5651], ["H", "2a", 0.1909, 0.3645, 0.5363], ["H", "2a", 0.2383, 0.0122, 0.453], ["H", "2a", 0.231, 0.2781, 0.2524], ["H", "2a", 0.2399, 0.7341, 0.2893], ["H", "2a", 0.2761, 0.1768, 0.0958], ["H", "2a", 0.3206, 0.8776, 0.01], ["H", "2a", 0.3694, 0.5074, 0.1438], ["H", "2a", 0.3892, 0.5581, 0.9681], ["H", "2a", 0.4249, 0.1846, 0.6311], ["H", "2a", 0.4271, 0.8453, 0.6842], ["H", "2a", 0.4765, 0.1495, 0.8953], ["N", "2a", 0.1772, 0.0016, 0.2333], ["I", "2a", 0.0587, 0.0135, 0.7332]], "relaxed_in": "r²SCAN+rVV10", "starting_structure": "a measured one from the Crystallography Open Database"}, "values": {"sites": {"C1": {"Vzz_1e21_V_per_m2": 4.28, "asymmetry": 0.07}, "C2": {"Vzz_1e21_V_per_m2": 4.2, "asymmetry": 0.04}, "C3": {"Vzz_1e21_V_per_m2": 3.86, "asymmetry": 0.19}, "C4": {"Vzz_1e21_V_per_m2": 1.03, "asymmetry": 0.65}, "C5": {"Vzz_1e21_V_per_m2": 4.15, "asymmetry": 0.2}, "C6": {"Vzz_1e21_V_per_m2": 3.12, "asymmetry": 0.06}, "C7": {"Vzz_1e21_V_per_m2": 3.12, "asymmetry": 0.05}, "C8": {"Vzz_1e21_V_per_m2": 0.77, "asymmetry": 0.35}, "C9": {"Vzz_1e21_V_per_m2": 2.79, "asymmetry": 0.15}, "C10": {"Vzz_1e21_V_per_m2": 2.77, "asymmetry": 0.13}, "C11": {"Vzz_1e21_V_per_m2": 2.1, "asymmetry": 0.82}, "C12": {"Vzz_1e21_V_per_m2": 2.21, "asymmetry": 0.67}, "H1": {"Vzz_1e21_V_per_m2": 2.62, "asymmetry": 0.1, "isotope": "2H", "quadrupole_coupling_size_MHz": 0.181, "highest_NQR_line_MHz": 0.14}, "H2": {"Vzz_1e21_V_per_m2": 2.61, "asymmetry": 0.09, "isotope": "2H", "quadrupole_coupling_size_MHz": 0.18, "highest_NQR_line_MHz": 0.139}, "H3": {"Vzz_1e21_V_per_m2": 2.58, "asymmetry": 0.08, "isotope": "2H", "quadrupole_coupling_size_MHz": 0.178, "highest_NQR_line_MHz": 0.137}, "H4": {"Vzz_1e21_V_per_m2": 2.7, "asymmetry": 0.07, "isotope": "2H", "quadrupole_coupling_size_MHz": 0.186, "highest_NQR_line_MHz": 0.143}, "H5": {"Vzz_1e21_V_per_m2": 2.68, "asymmetry": 0.07, "isotope": "2H", "quadrupole_coupling_size_MHz": 0.186, "highest_NQR_line_MHz": 0.142}, "H6": {"Vzz_1e21_V_per_m2": 2.76, "asymmetry": 0.05, "isotope": "2H", "quadrupole_coupling_size_MHz": 0.191, "highest_NQR_line_MHz": 0.145}, "H7": {"Vzz_1e21_V_per_m2": 2.88, "asymmetry": 0.06, "isotope": "2H", "quadrupole_coupling_size_MHz": 0.199, "highest_NQR_line_MHz": 0.152}, "H8": {"Vzz_1e21_V_per_m2": 2.88, "asymmetry": 0.06, "isotope": "2H", "quadrupole_coupling_size_MHz": 0.199, "highest_NQR_line_MHz": 0.152}, "H9": {"Vzz_1e21_V_per_m2": 2.79, "asymmetry": 0.06, "isotope": "2H", "quadrupole_coupling_size_MHz": 0.193, "highest_NQR_line_MHz": 0.147}, "H10": {"Vzz_1e21_V_per_m2": 2.56, "asymmetry": 0.08, "isotope": "2H", "quadrupole_coupling_size_MHz": 0.177, "highest_NQR_line_MHz": 0.137}, "H11": {"Vzz_1e21_V_per_m2": 2.53, "asymmetry": 0.08, "isotope": "2H", "quadrupole_coupling_size_MHz": 0.175, "highest_NQR_line_MHz": 0.135}, "H12": {"Vzz_1e21_V_per_m2": 2.63, "asymmetry": 0.07, "isotope": "2H", "quadrupole_coupling_size_MHz": 0.182, "highest_NQR_line_MHz": 0.14}, "H13": {"Vzz_1e21_V_per_m2": 2.7, "asymmetry": 0.04, "isotope": "2H", "quadrupole_coupling_size_MHz": 0.186, "highest_NQR_line_MHz": 0.142}, "H14": {"Vzz_1e21_V_per_m2": 2.83, "asymmetry": 0.02, "isotope": "2H", "quadrupole_coupling_size_MHz": 0.195, "highest_NQR_line_MHz": 0.148}, "H15": {"Vzz_1e21_V_per_m2": 2.78, "asymmetry": 0.02, "isotope": "2H", "quadrupole_coupling_size_MHz": 0.192, "highest_NQR_line_MHz": 0.145}, "H16": {"Vzz_1e21_V_per_m2": 2.91, "asymmetry": 0.07, "isotope": "2H", "quadrupole_coupling_size_MHz": 0.201, "highest_NQR_line_MHz": 0.154}, "H17": {"Vzz_1e21_V_per_m2": 2.89, "asymmetry": 0.06, "isotope": "2H", "quadrupole_coupling_size_MHz": 0.199, "highest_NQR_line_MHz": 0.153}, "H18": {"Vzz_1e21_V_per_m2": 2.75, "asymmetry": 0.02, "isotope": "2H", "quadrupole_coupling_size_MHz": 0.19, "highest_NQR_line_MHz": 0.144}, "N": {"Vzz_1e21_V_per_m2": -0.53, "asymmetry": 0.83, "isotope": "14N", "quadrupole_coupling_size_MHz": 0.261, "highest_NQR_line_MHz": 0.25}, "I": {"Vzz_1e21_V_per_m2": 2.59, "asymmetry": 0.36, "Vzz_axis": "at 70° to the line to its nearest atom, an H", "isotope": "127I", "quadrupole_coupling_size_MHz": 43.1, "highest_NQR_line_MHz": 12.6}}}, "ground_state": {"method": "r²SCAN+rVV10", "program": "dft", "energy_above_hull_meV_per_atom": 126, "magnetic_order": "none"}, "notes_on_the_results": {"notes": ["By Löwdin's projections, I's p orbital along the axis of Vzz holds 1.92 electrons, and the two across it 1.91 each on average. These counts move charge from anions to cations, so they compare only between sites with like neighbours, and to about 0.03 electron. In our tests an imbalance of under 0.2 electron followed the gradient poorly.", "Where the asymmetry is near 1, Vzz's sign and axis say little."]}, "run_times": {"this_property": ["r²SCAN+rVV10 single point with electric field gradients (64 atoms, 75 k-points): 27 s on 16 vCPUs (AMD EPYC).", "r²SCAN+rVV10 single point (64 atoms, 75 k-points): 42 s on 16 vCPUs (AMD EPYC).", "Together these used 18 vCPU-minutes."]}}